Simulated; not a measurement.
{"conductor": "Al (fcc)", "space_group": "Fm-3m (225)", "shape": "a free-standing wire along [111]", "atoms_in_the_bare_cut's_repeat": "Al19", "nominal_diameter_nm_at_r²SCAN's_lattice": 0.75, "series": ["The wires of Al (fcc) along [111]", "Conductors' bare wires of about 0.8 nm in diameter"], "about": "The ballistic conductance counts the channels that are open along the current, with the atoms at rest. It's the most that this perfect periodic structure could pass, with ideal contacts, and isn't a resistivity: a real line conducts far less once it's longer than a mean free path, and roughness can scatter its surface's states most.", "method": "Plane-wave PAW DFT in VASP, in r²SCAN, PBEsol and RPBE, at 450 eV, with the datasets Al, about 11 Å of vacuum and no dipole correction. The structure is r²SCAN's, and in PBEsol and RPBE it's scaled evenly to that method's own bulk volume, without being relaxed again. The self-consistent run, which gives the work function, has a Gaussian smearing of 0.06 eV, and k-points that span 60 Å or more. In its fixed potential we took the bands and their slopes at 28 k-points in r²SCAN, on a mesh that is 3 times as fine near the Fermi level. Our own script then continued each level linearly across its cell of that mesh, found the chemical potential at 300 K, and averaged the number of open channels over the electrons' energies. The bulk's values are calculated likewise, along the same direction. The nominal diameter and cross-section are those of a cylinder that holds the conductor's atoms at the bulk's mean volume for an atom. The excess energy is at 0 K, over as much of the bulk crystal as its atoms make. 1 fΩ m² is 10⁻¹⁵ Ω m², and one quantum is 77.5 µS.", "structure_found_by": "Of the round cuts of about this diameter through the crystal, we took the one that breaks the fewest bonds for its girth, by a count of bonds and not by DFT. It keeps r²SCAN's bulk lattice along its axis, in the shortest repeat. PBEsol relaxed all its atoms, both as cut and from a shaken start with no symmetry. The shaken one ended no lower, to within 7 meV, so r²SCAN then relaxed the other. Longer repeats and other packings weren't searched, so it needn't be the lowest form, and a real wire might reconstruct or break up. r²SCAN's relaxation has 0.1 eV of smearing, and k-points that span 40 Å or more. With those it also tried a start with parallel moments and one with mixed signs. No moment of 0.1 μB stayed that lowers the cell by 3 meV, so the final runs start with no spin. r²SCAN was also searched again with its final run's settings, from parallel and mixed moments, and the lowest settled state is taken if it's over 3 meV lower, in that method alone and with no further relaxation.", "tests": "Our sums gave free electrons' exact conductance within 1% in one, two and three dimensions, but they can miscount at a node or a small gap, usually upwards, unless the mesh there is very fine. Several metals' bulk conductances are within about 1% of those that a second code, our DFT code, gave by another method, and CoSi's and CuAl2's within 3%. A finer mesh moved most tested bulks' by at most about 1%. In six wires, of Cu, Ru, Mo, NiAl, CoSi and NbAs, a cutoff of 600 eV, 5 Å more vacuum or denser k-points in the self-consistent run moved r²SCAN's conductance by at most 1.3%, its excess energy by 0.2% and its work function by 0.09 eV (2%). Two other settings matter more. ", "lab_check": "The conductance hasn't been checked against measurements. The work functions missed our check, on 24 clean faces of ten elements, in films of 1.5 nm or more, against Derry, Kern and Worth's recommended values (as arXiv:1902.07811 quotes them). On average r²SCAN's were 0.28 eV (5.9%) off, PBEsol's 0.20 eV (4.2%) and RPBE's 0.41 eV (8.7%), mostly too low, where our mark was 5%. Their changes between faces were 38 to 43% off, against a mark of 35%, though about 89% had the right sign.", "results": {"r²SCAN": {"ballistic_conductance_along": {"[111]": {"in_quanta_of_2e2_over_h": 3.43, "per_area_of_the_cross_section_per_fOhm_m2": 0.609, "the_bulk's_per_fOhm_m2": 1.41, "over_the_bulk's": 0.433, "quanta_with_the_chemical_potential_shifted_by_eV": {"-0.2": 2.59, "-0.1": 2.92, "+0.1": 4.65, "+0.2": 3.35}, "conductivity_over_the_bulk's_if_all_states_had_one_lifetime": 0.258}}, "density_of_states_at_the_chemical_potential_per_eV_and_atom_of_the_conductor": 0.275, "the_bulk's_density_of_states": 0.375, "work_function_eV": 4.16, "excess_energy_eV_per_atom": 0.641, "excess_energy_per_nominal_surface_J_m2": 1.21}, "PBEsol": {"lengths_scaled_by": 1.0072, "ballistic_conductance_along": {"[111]": {"in_quanta_of_2e2_over_h": 4.41, "per_area_of_the_cross_section_per_fOhm_m2": 0.773, "the_bulk's_per_fOhm_m2": 1.48, "over_the_bulk's": 0.523, "quanta_with_the_chemical_potential_shifted_by_eV": {"-0.2": 2.05, "-0.1": 3.1, "+0.1": 5.1, "+0.2": 3.87}, "conductivity_over_the_bulk's_if_all_states_had_one_lifetime": 0.286}}, "density_of_states_at_the_chemical_potential_per_eV_and_atom_of_the_conductor": 0.395, "the_bulk's_density_of_states": 0.405, "work_function_eV": 4.14, "excess_energy_eV_per_atom": 0.679, "excess_energy_per_nominal_surface_J_m2": 1.26}, "RPBE": {"lengths_scaled_by": 1.0187, "ballistic_conductance_along": {"[111]": {"in_quanta_of_2e2_over_h": 4.58, "per_area_of_the_cross_section_per_fOhm_m2": 0.783, "the_bulk's_per_fOhm_m2": 1.46, "over_the_bulk's": 0.537, "quanta_with_the_chemical_potential_shifted_by_eV": {"-0.2": 1.64, "-0.1": 3.33, "+0.1": 5.03, "+0.2": 3.8}, "conductivity_over_the_bulk's_if_all_states_had_one_lifetime": 0.27}}, "density_of_states_at_the_chemical_potential_per_eV_and_atom_of_the_conductor": 0.441, "the_bulk's_density_of_states": 0.411, "work_function_eV": 4.09, "excess_energy_eV_per_atom": 0.54, "excess_energy_per_nominal_surface_J_m2": 0.98}}, "agreement_on_the_conductance_per_area": {"[111]": {"range_across_methods_as_percent_of_their_mean": 24, "it_is": "below the bulk's in every method"}}, "inside_the_wire": {"about": "In r²SCAN. The shares of the conductance along [111] weigh each state by its projections on the atoms' spheres, which favour d orbitals.", "a_bond_joins_atoms_of_the_ideal_cut_within_A": 3.38, "percent_of_the_bulk's_bonds_lost": 37, "mean_change_in_a_bond's_length_percent": -1.0, "widest_distance_across_between_nuclei_A": 6.3, "percent_of_atoms_that_lost_a_bond": 95, "percent_of_the_conductance_on_those": 88}, "structure_in_r²SCAN": {"repeat_A": [[6.908, 0.0, 0.0]], "currents'_directions": {"[111]": [1.0, 0.0, 0.0]}, "atoms_A": [["Al", 0.0, 4.375, 7.578], ["Al", 4.585, 5.25, 9.093], ["Al", 2.323, 6.125, 7.578], ["Al", 2.323, 3.5, 6.062], ["Al", 4.585, 2.625, 7.578], ["Al", 2.323, 3.5, 9.093], ["Al", 4.585, 5.25, 6.062], ["Al", -0.001, 6.791, 8.972], ["Al", 0.0, 1.959, 6.183], ["Al", -0.001, 6.792, 6.184], ["Al", 0.0, 4.375, 4.788], ["Al", 0.0, 4.375, 10.368], ["Al", 0.0, 1.959, 8.972], ["Al", 4.83, 7.509, 7.578], ["Al", 4.829, 2.808, 4.864], ["Al", 2.08, 5.942, 10.292], ["Al", 2.079, 1.241, 7.578], ["Al", 4.829, 2.808, 10.292], ["Al", 2.08, 5.942, 4.864]]}, "run_times": ["r²SCAN relaxation of a bulk crystal, in VASP, 2 runs (1 atoms): 12 to 28 s each on 16 vCPUs (AMD EPYC).", "r²SCAN bands of a bulk crystal, in VASP (1 atoms): 173 s on 16 vCPUs (AMD EPYC).", "PBEsol relaxation of a bulk crystal, in VASP, 2 runs (1 atoms): 6 to 7 s each on 16 vCPUs (AMD EPYC).", "PBEsol bands of a bulk crystal, in VASP (1 atoms): 65 s on 16 vCPUs (AMD EPYC).", "RPBE relaxation of a bulk crystal, in VASP, 2 runs (1 atoms): 6 to 8 s each on 16 vCPUs (AMD EPYC).", "RPBE bands of a bulk crystal, in VASP (1 atoms): 56 s on 16 vCPUs (AMD EPYC).", "PBEsol relaxation of a wire, in VASP, 2 runs (19 atoms): 93 to 134 s each on 32 vCPUs (AMD EPYC).", "r²SCAN relaxation of a wire, in VASP (19 atoms): 176 s on 32 vCPUs (AMD EPYC).", "r²SCAN single point of a wire, in VASP, 4 runs (19 atoms): 135 to 288 s each on 32 vCPUs (AMD EPYC, Intel Xeon).", "r²SCAN bands of a wire, in VASP (19 atoms): 345 s on 32 vCPUs (Intel Xeon).", "r²SCAN single point of a bulk crystal, in VASP (1 atoms): 54 s on 16 vCPUs (AMD EPYC).", "PBEsol bands of a wire, in VASP (19 atoms): 215 s on 32 vCPUs (AMD EPYC).", "PBEsol single point of a bulk crystal, in VASP (1 atoms): 13 s on 16 vCPUs (AMD EPYC).", "RPBE bands of a wire, in VASP (19 atoms): 289 s on 32 vCPUs (AMD EPYC).", "RPBE single point of a bulk crystal, in VASP (1 atoms): 50 s on 16 vCPUs (AMD EPYC)."]}